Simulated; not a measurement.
{"formula": "BaB4O6F2", "space_group": "P2_1/c", "property": "band gap", "method": {"name": "HSE06, without phonons or spin–orbit coupling, but for the values that name the coupling", "program": "dft"}, "notes": ["Coordinates of k are in the reciprocal axes of the conventional cell."], "structure": {"cell": {"a": 6.647, "b": 7.743, "c": 13.03, "beta": 119.45}, "sites": [["Ba", "4e", 0.185, 0.1354, 0.2239], ["B", "4e", 0.1195, 0.2144, 0.945], ["B", "4e", 0.1939, 0.6805, 0.0222], ["B", "4e", 0.2617, 0.6813, 0.2236], ["B", "4e", 0.4629, 0.7164, 0.9369], ["O", "4e", 0.0366, 0.2032, 0.5177], ["O", "4e", 0.0568, 0.7129, 0.6781], ["O", "4e", 0.2562, 0.6838, 0.9353], ["O", "4e", 0.3332, 0.2076, 0.4604], ["O", "4e", 0.3467, 0.6631, 0.1389], ["O", "4e", 0.4543, 0.7498, 0.8317], ["F", "4e", 0.1753, 0.0369, 0.9833], ["F", "4e", 0.2066, 0.5116, 0.2498]], "relaxed_in": "r²SCAN", "starting_structure": "a calculated one from the Open Quantum Materials Database"}, "values": {"band_gap_eV": 8.52, "gap_type": "indirect", "valence_top_at": "zone-boundary point k = (0.5, 0.5, −0.5)", "conduction_bottom_at": "Γ", "least_direct_gap_eV": 8.64, "least_direct_gap_at": "Γ", "band_gap_with_spin_orbit_eV": 8.52}, "ground_state": {"method": "r²SCAN", "program": "dft", "energy_above_hull_meV_per_atom": 0, "band_gap_eV": 7.34, "magnetic_order": "none"}, "notes_on_the_results": {"notes": ["Spin–orbit coupling doesn't change the gap in r²SCAN on this structure, and so is taken not to change HSE06's."], "on_the_method": {"known_error": "In our tests on 19 crystals other than halides to which it gave over 6 eV, HSE06 missed the measured gap, mostly an edge of absorption, by 0.65 eV on average, and was usually too narrow."}}, "run_times": {"this_property": ["HSE06 single point with band energies (52 atoms, 12 k-points, bands at 7 k-points): 46 s on 16 vCPUs (AMD EPYC).", "r²SCAN+SOC single point with band energies (52 atoms, 18 k-points, with a search for the band edges over many further k-points): 48 s on 16 vCPUs (AMD EPYC).", "Together these used 25 vCPU-minutes.", "Of these, the runs added for a study of the band edges with spin–orbit coupling (methods run: r²SCAN+SOC) used 13 vCPU-minutes.", "A calculation may also rest on runs that weren't added for it."]}}